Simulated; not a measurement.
{"formula": "MnCrF5", "space_group": "C2/c", "property": "pair of antisites", "of": {"defect": "Cr and Mn on each other's sites", "charge": 0}, "method": {"name": "r²SCAN+U (U = 1.7 eV on Mn and 1 eV on Cr) supercell, relaxed in a fixed cell", "program": "dft", "known_error": "It wasn't checked against measurement; in our tests larger cells changed it by up to 0.52 eV, and may change it by more where the two atoms aren't neighbours or leave their sites."}, "notes": ["Two nearby atoms of unlike elements, from among Cr and Mn, were exchanged in a ferromagnetic supercell of 84 atoms that repeats every 10.5 Å, and all atoms were relaxed in the fixed cell.", "Only the neutral defect was calculated, though in a crystal with a gap a charged one may cost less.", "The remaining notes are on the crystal's structure and ground state.", "In our tests on five chlorides and bromides, the gap in r²SCAN with a U was up to 1.5 eV too narrow. We have tested no fluoride, whose gap may be several eV too narrow.", "r²SCAN+U can choose the wrong magnetic order, or give one to a crystal that really has none."], "caution": "Some of these results are doubtful; see the notes after them.", "values": {"energy_to_exchange_two_nearby_atoms_eV": 1.21}, "structure": {"cell": {"a": 8.627, "b": 6.291, "c": 7.382, "beta": 115.37}, "sites": [["Mn", "4e", 0, 0.4632, 0.25], ["Cr", "4a", 0, 0, 0], ["F", "4e", 0, 0.0905, 0.25], ["F", "8f", 0.0193, 0.2989, 0.9673], ["F", "8f", 0.2406, 0.0339, 0.628]], "relaxed_in": "r²SCAN+U (U = 1.7 eV on Mn and 1 eV on Cr)", "starting_structure": "a measured one from the Crystallography Open Database"}, "ground_state": {"method": "r²SCAN+U", "program": "dft", "energy_above_hull_meV_per_atom": 15, "magnetic_order": "ferromagnetic", "kind_of_order_is_decided_in_this_method": false}, "notes_on_the_results": {"notes": ["The cheapest pair is Cr–Mn (3.45 Å), whose exchange takes 1.21 eV.", "The mean distance to the atoms that were nearest to each site goes from 1.91 to 2.11 Å with Mn on Cr's site (6 F, which end at 1.99 to 2.25 Å) and from 2.09 to 1.92 Å with Cr on Mn's site (4 F). The distances that shorten by 0.4 Å or more, to under 3.6 Å, are 1 Cr–F from 2.40 to 1.92 Å, 2 F–F from 3.09 to 2.68 Å, 1 F–F from 3.28 to 2.86 Å and 1 F–F from 4.14 to 3.36 Å.", "The exchanged atoms' moments: Mn +4.1 μB, against +4.2 on its own site; Cr −2.4 μB, against +2.4 on its own site. Each is counted in a sphere whose size follows the atom's shortest bond, so part of a change can come from that. It changes the crystal's net moment by −6.00 μB. The crystal's gap in r²SCAN+U is 2.41 eV, and the swap leaves 1.0 electrons in it, about 0.8 eV above the valence band. Its empty levels lie down to about 0.2 eV under the conduction band.", "With a U, electrons can settle in several states. Those beside the swap weren't fully searched, and no start moved an electron between atoms, so a lower state may have been missed.", "A learned potential (PET-OMat) gave DFT its first guesses. It also pushed the atoms around this pair to look for other minima, and the lowest that it reached in that way led DFT to the same energy as another starting structure. Also relaxed: Cr–Mn (3.90 Å), 0.14 eV higher; Cr–Mn (3.85 Å), 0.20 eV higher.", "The remaining notes are on the crystal's structure and ground state.", "The magnetic order is undecided, since the lowest states are too close to rank with confidence.", "The gap depends on the order: in r²SCAN+U and on the same k-points, another state, with opposed spins and no net moment, has a gap that is 0.49 eV wider."]}, "run_times": {"this_property": ["The learned potential PET-OMat, relaxations of a supercell with an antisite pair (84 atoms, 3 defect positions): 3.0 min on 16 vCPUs (AMD EPYC).", "r²SCAN+U relaxation in a fixed cell, 7 runs (84 atoms, 8 k-points, spin-polarised): from 47 s (4 steps) to 8.2 min (11 steps) on 16 vCPUs, summing to 23 min.", "r²SCAN+U single point, 11 runs (spin-polarised): from 24 s (14 atoms, 108 k-points) to 5.9 min (84 atoms, 18 k-points) on 16 vCPUs (Intel Xeon), summing to 21 min.", "r²SCAN+U single point (14 atoms, 48 k-points, spin-polarised): 13 s on 4 vCPUs (AMD EPYC).", "Together these used 13 vCPU-hours.", "Its runs, timed or not, include those on the perfect crystal."]}}